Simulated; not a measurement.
{"formula": "Fe2Pd8Au", "space_group": "C2/m", "property": "relaxed structure and formation energy", "method": {"name": "r²SCAN", "program": "dft", "known_error": "On magnetic metals in our tests, it missed measured formation enthalpies by 0.08 eV per atom and volumes by 2% on average. Its competing phases and elements may have used any of our builds. Put on one zero, their energies agreed within 0.13 meV per atom in nine of ten, but about one magnetic run in fifty ended in another state."}, "notes": ["A learned potential took the relaxation's first steps, and DFT finished it. No distortion of lower symmetry was looked for, except any that an order of spins or orbitals brings, so the crystal may be unstable against one.", "The values with spin–orbit coupling rest on a further run, with no atom moved and the spins started along c. All the others leave it out.", "The hull is built from a list of measured and predicted phases of these elements, in the same method. Most of those were relaxed by a learned potential and then loosely by DFT, which in a few left the potential's cell as it was.", "In our tests the cohesive energies of 22 transition metals missed by 0.4 eV per atom on average, and a compound carries its elements' errors in proportion.", "The states at the Fermi level are averaged over about 0.1 eV.", "A label such as Pd1 counts that element's sites, in the structure's order.", "The formation energy is relative to ferromagnetic bcc Fe, fcc Pd (ferromagnetic in r²SCAN, unlike the real metal; the moments lower that metal by about 10 meV per Pd atom) and fcc Au.", "Our list of phases has no other structure of this formula, so none was compared.", "r²SCAN puts the magnetic metals Cr, Fe and Co too low in energy beside many of their compounds, so one that has been made can seem unstable, most of all where that element is among its competing phases. In our tests, the formation energies of CoSb, Co₂P, Zr₂Co, HfCo₂, FeGe, FeSi and Cr₃Si lay about 0.1 to 0.2 eV per atom above measured ones, but those of Pt's alloys with Cr or Fe (CrPt₃, FePt, FePt₃ and Fe₃Pt) lay about as far below.", "r²SCAN can give a metal moments that are too large, or that the real one lacks, and can choose the wrong order."], "structure": {"cell": {"a": 13.877, "b": 3.94, "c": 6.237, "beta": 107.1}, "sites": [["Fe", "4i", 0.276, 0, 0.3476], ["Pd", "4i", 0.1012, 0, 0.4657], ["Pd", "4i", 0.1823, 0, 0.9164], ["Pd", "4i", 0.3521, 0, 0.7901], ["Pd", "4i", 0.4532, 0, 0.2746], ["Au", "2a", 0, 0, 0]], "relaxed_in": "r²SCAN", "before_relaxation": {"source": "a calculated one from the Alexandria database", "space_group": "C2/m", "cell": {"a": 14.033, "b": 3.957, "c": 6.277, "beta": 106.67}, "sites": [["Fe", "4i", 0.2753, 0, 0.3497], ["Pd", "4i", 0.1007, 0, 0.4646], ["Pd", "4i", 0.1828, 0, 0.914], ["Pd", "4i", 0.3532, 0, 0.7933], ["Pd", "4i", 0.453, 0, 0.2753], ["Au", "2a", 0, 0, 0]]}}, "values": {"formation_energy_eV_per_atom": -0.142, "energy_above_hull_meV_per_atom": 7, "cohesive_energy_eV_per_atom": 4.28, "band_gap_eV": 0.0, "states_at_fermi_level_per_eV_per_atom": 0.62, "unenhanced_sommerfeld_coefficient_mJ_per_K2_per_mol_of_atoms": 1.46, "density_g_per_cm3": 11.82, "volume_Å3_per_atom": 14.82, "magnetic_order": "ferromagnetic", "kind_of_order_is_decided_in_this_method": true, "net_moment_μB_per_formula_unit": 9.14, "formation_energy_with_spin_orbit_eV_per_atom": -0.142, "band_gap_with_spin_orbit_eV": 0.0, "states_at_fermi_level_with_spin_orbit_per_eV_per_atom": 0.61, "dimensions_of_bonding": 3, "is_polar": false, "nearest_neighbours_Å": {"Fe–Pd": 2.62, "Pd–Au": 2.73}, "neighbours": {"Fe": "10 Pd at 2.62 to 2.74 Å and 2 Fe at 2.97 Å [cuboctahedron]", "Pd1": "3 Fe (2 at 2.64 and 1 at 2.73 Å), 8 Pd at 2.70 to 2.96 Å and 1 Au at 2.83 Å [cuboctahedron]", "Pd2": "3 Fe (1 at 2.62 and 2 at 2.74 Å), 8 Pd at 2.69 to 2.82 Å and 1 Au at 2.73 Å [cuboctahedron]", "Pd3": "3 Fe (2 at 2.62 and 1 at 2.65 Å), 7 Pd at 2.69 to 2.93 Å and 2 Au at 2.87 Å [cuboctahedron]", "Pd4": "1 Fe at 2.63 Å, 9 Pd at 2.73 to 2.93 Å and 2 Au at 2.81 Å [cuboctahedron]", "Au": "12 Pd at 2.73 to 2.87 Å [cuboctahedron]"}, "shortest_distances_of_other_pairs_Å": {"Fe–Au": 3.81, "Au–Au": 3.94}, "lowest_mixture_of_other_formulas": [{"formula": "Fe2Pd7", "space_group": "Fmmm", "share_of_atoms": 0.818, "formation_energy_eV_per_atom": -0.157, "structure_is_by_analogy": true}, {"formula": "PdAu", "space_group": "I4_1/amd", "share_of_atoms": 0.182, "formation_energy_eV_per_atom": -0.111, "structure_is_from": "our own calculations"}], "energy_above_that_mixture_meV_per_atom": 7}, "notes_on_the_results": {"notes": ["The relaxed crystal is itself among the listed phases, one from Alexandria."]}, "run_times": {"relaxation_and_ground_state": ["The learned potential PET-OMat, first guess at the structure, which DFT may not use (11 atoms): 9 s on 4 vCPUs (AMD EPYC).", "r²SCAN single point, 2 runs (11 atoms): 20 s (200 k-points, light settings) and 21 s (72 k-points, spin-polarised) on 4 vCPUs (AMD EPYC).", "r²SCAN single point, 22 runs (spin-polarised): from 10 s (11 atoms, 240 k-points, light settings) to 78 s (22 atoms, 294 k-points) on 16 vCPUs (AMD EPYC), summing to 10 min.", "r²SCAN relaxation, 2 runs (spin-polarised): 24 s (11 atoms, 240 k-points, 5 steps) and 92 s (22 atoms, 294 k-points, 4 steps) on 16 vCPUs (AMD EPYC).", "r²SCAN single point with band energies (11 atoms, 588 k-points, bands at 404 k-points, spin-polarised): 59 s on 16 vCPUs (AMD EPYC).", "r²SCAN single point with density of states (11 atoms, 135 k-points, 1,080-point k-mesh for the density of states, spin-polarised): 21 s on 16 vCPUs (AMD EPYC).", "r²SCAN+SOC single point with density of states (11 atoms, 135 k-points, 1,080-point k-mesh for the density of states): 98 s on 16 vCPUs (AMD EPYC).", "Together these used 4.0 vCPU-hours."]}}